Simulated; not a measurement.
{"formula": "Be3AlH9", "space_group": "Cc", "property": "spin–orbit splittings at the band edges", "method": {"name": "r²SCAN with spin–orbit coupling", "program": "dft", "known_error": "In our tests on 11 semiconductors with no atom heavier than tellurium, r²SCAN's split-off energies were typically 5% under the measured ones (in Carrier and Wei, arXiv:cond-mat/0403409), while its gaps are usually too narrow, and its spin splittings have had only one test against measurement (Sakano et al., arXiv:1205.3005)."}, "notes": ["The bands, and so the gap, were made self-consistent with spin–orbit coupling, with no atom moved.", "Coordinates of k are in the reciprocal axes of the conventional cell.", "The remaining notes are on the crystal's structure and ground state.", "The gap in r²SCAN is typically 20 to 30% too narrow, by our tests."], "structure": {"cell": {"a": 11.577, "b": 5.717, "c": 8.317, "beta": 127}, "sites": [["Be", "4a", 0, 0.063, 0], ["Be", "4a", 0.0967, 0.3827, 0.9058], ["Be", "4a", 0.3837, 0.0873, 0.5691], ["Al", "4a", 0.237, 0.264, 0.732], ["H", "4a", 0.0848, 0.1104, 0.6462], ["H", "4a", 0.0927, 0.1495, 0.9571], ["H", "4a", 0.1219, 0.4643, 0.5572], ["H", "4a", 0.2173, 0.3921, 0.9006], ["H", "4a", 0.2624, 0.1583, 0.5627], ["H", "4a", 0.3355, 0.0339, 0.8881], ["H", "4a", 0.379, 0.4518, 0.8235], ["H", "4a", 0.4591, 0.0811, 0.2225], ["H", "4a", 0.468, 0.2891, 0.606]], "relaxed_in": "r²SCAN", "starting_structure": "a calculated one from the Alexandria database"}, "values": {"r²SCAN_gap_without_the_coupling_eV": 4.64, "r²SCAN_gap_with_the_coupling_eV": 4.64, "valence_top_at": "Γ", "conduction_bottom_at": "zone-boundary point k = (1, 0, 0)", "valence_spin_splitting_meV": 0, "valence_spin_splitting_coefficient_α_eV_Å": "under 0.05", "conduction_spin_splitting_meV": 0, "conduction_spin_splitting_coefficient_α_eV_Å": "under 0.05"}, "ground_state": {"method": "r²SCAN", "program": "dft", "energy_above_hull_meV_per_atom": 30, "magnetic_order": "none"}, "notes_on_the_results": {"notes": ["Without the coupling, neither edge is a threefold level that lies clear of the other bands, so no split-off energy is given.", "Spins at the valence edge: the band's two branches lie within 1 meV of each other. Near Γ they have no splitting that is linear in k, or one with a coefficient under 0.05 eV Å.", "Spins at the conduction edge: the band's two branches lie within 1 meV of each other. Near the zone-boundary point k = (1, 0, 0) they have no splitting that is linear in k, or one with a coefficient under 0.05 eV Å."]}, "run_times": {"this_property": ["r²SCAN+SOC single point with band energies (26 atoms, 45 k-points, with a search for the band edges over many further k-points): 26 s on 16 vCPUs (Intel Xeon)."]}}